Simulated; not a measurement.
{"formula": "Ti6CoN", "space_group": "P-1", "property": "Bader charges", "method": {"name": "r²SCAN, with Bader's analysis of the density", "program": "our DFT code", "known_error": "In our tests on over 100 crystals, our DFT code's and VASP's mean charges of an element differed by 0.01 e in the median, and by about 0.3 e at most, in perchlorates, where our DFT code's match a calculation with all the electrons."}, "notes": ["Sites are numbered by element in the order of the structure's list, and are given only where an element's atoms differ by 0.05 e or more.", "A Bader charge is not an oxidation state: in a salt it's usually smaller, and in an alloy it also counts how the atoms share the space.", "Our own script averages the atoms' charges, and gives any maximum of the density on a bond between two like atoms of a non-metal or metalloid to those atoms.", "Electrons between the atoms, as in an electride, count as an atom's unless the density has a maximum there.", "The remaining notes are on the crystal's structure and ground state.", "r²SCAN can give a metal moments that are too large, or that the real one lacks, and can choose the wrong order."], "caution": "The crystal's structure or ground state is in some doubt; see the notes after the results.", "structure": {"cell": {"a": 4.636, "b": 5.186, "c": 5.309, "alpha": 97.49, "beta": 112.77, "gamma": 91.12}, "sites": [["Ti", "2i", 0.1066, 0.632, 0.2395], ["Ti", "2i", 0.2578, 0.174, 0.5212], ["Ti", "2i", 0.4376, 0.7142, 0.8411], ["Co", "1a", 0, 0, 0], ["N", "1h", 0.5, 0.5, 0.5]], "relaxed_in": "r²SCAN", "starting_structure": "a calculated one from the Alexandria database"}, "values": {"mean_charges_e": {"Ti": 0.68, "Co": -2.16, "N": -1.94}, "charges_of_unlike_sites_e": {"Ti1": 0.29, "Ti2": 0.78, "Ti3": 0.97}, "mean_basin_volumes_Å3": {"Ti": 13.7, "Co": 23.0, "N": 11.1}}, "ground_state": {"method": "r²SCAN", "program": "our DFT code", "energy_above_hull_meV_per_atom": 87, "magnetic_order": "antiferromagnetic", "kind_of_order_is_decided_in_this_method": false}, "notes_on_the_results": {"notes": ["The remaining notes are on the crystal's structure and ground state.", "The magnetic order is undecided, since the lowest states are too close to rank with confidence."]}, "run_times": {"this_property": ["Our DFT code, r²SCAN single point with Bader charges, 2 runs (16 atoms, 432 k-points, spin-polarised): 3.4 to 5.2 min each on 16 vCPUs (AMD EPYC)."]}}